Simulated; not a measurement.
{"formula": "Ru2HfSn", "space_group": "Fm-3m", "property": "Mössbauer parameters", "of": {"nucleus": "99Ru"}, "method": {"name": "r²SCAN", "program": "dft", "known_error": "In our tests its isomer shifts missed 11 measured ones by 0.06 mm/s on average, of a range of 1.9."}, "notes": ["The parameters are for atoms at rest. Velocities are for the γ ray of 89.4 keV.", "The isomer shift is against Ru metal, from the density at the nucleus by a straight line that is fitted to the measured shifts of 11 sites. Four of those are complex ions, which we calculated in salts of our own choice.", "The values leave out spin–orbit coupling."], "caution": "The crystal's structure or ground state is in some doubt; see the notes after the results.", "values": {"sites": {"Ru": {"isomer_shift_mm_per_s": -0.56, "quadrupole_coupling_mm_per_s": 0}}}, "structure": {"cell": {"a": 6.403}, "sites": [["Ru", "8c", 0.25, 0.25, 0.25], ["Hf", "4a", 0, 0, 0], ["Sn", "4b", 0.5, 0.5, 0.5]], "relaxed_in": "r²SCAN", "starting_structure": "a calculated one from the Open Quantum Materials Database"}, "ground_state": {"method": "r²SCAN", "program": "dft", "energy_above_hull_meV_per_atom": 0, "magnetic_order": "none"}, "notes_on_the_results": {"notes": ["By Löwdin's projections, Ru's d orbitals hold 7.56 electrons. These counts move charge from anions to cations, so they compare only between sites with like neighbours, and to about 0.03 electron.", "The remaining notes are on the crystal's structure and ground state.", "The ground state's bands, in r²SCAN, touch or overlap only slightly, and that functional can close a real gap."]}, "run_times": {"this_property": ["r²SCAN single point with electric field gradients, 2 runs (4 atoms): 16 s (18×18×18 k-mesh) and 33 s (25×25×25 k-mesh) on 4 vCPUs (AMD EPYC).", "r²SCAN single point (4 atoms, 15×15×15 k-mesh): 12 s on 4 vCPUs (AMD EPYC).", "Together these used 4.1 vCPU-minutes."]}}